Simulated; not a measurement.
{"material": "HfMo₂ on ZnTe(110)", "family": "metallic compounds on III–V and II–VI semiconductors", "design": {"semiconductor": "ZnTe", "face": "(110)", "contact": "HfMo2"}, "name": "HfMo₂ on ZnTe(110)", "semiconductor": "ZnTe", "semiconductor_face": "(110)", "contact": "HfMo2", "contact_structure": "relaxed from COD 1522747", "contact_space_group": "Fd-3m", "spin": "none, so any magnetic order is left out", "terminating_element": null, "segregated_element": null, "method": "Periodic cells of alternating semiconductor and contact, each with two interfaces and its own orientation of the contact, which takes the strain. The learned potential PET-MAD chose each cell's endings and arrangement. Our DFT code then relaxed all but the semiconductor's middle in r²SCAN (PAW, 480 eV). A barrier joins r²SCAN's Fermi level to the bulk's HSE06 band edges through the electrostatic potential in that middle, with spin–orbit coupling in the valence edge. It and the interface energy are means of the cell's two interfaces. The interface energy is against the bulk semiconductor and the strained contact, whose strain energy is the learned potential's, at the chemical potentials given, which are in the middle of any range that is left free, and against the pure element for any added atoms. That with no reservoir has each cell at the potentials that favour it least, of those that the two crystals allow. A relaxation has settled once its forces are under 0.12 eV/Å and the next step promises under 0.03 eV, or once they are under 0.35 eV/Å and two steps have gained under 0.03 eV.", "check_against_measurements": {"summary": "This method failed its comparison with measurements on such contacts. Against 47 published barriers of cleanly laid contacts on III–V crystals, nearly all pure metals and two on an antimony-covered face, it was 0.30 eV off (root mean square), and 0.19 eV too low on average. The difference between two contacts on one crystal was 0.22 eV off, which is worse than the 0.17 eV of predicting none, though the difference between two semiconductors under one metal did beat that. These compounds, the ordered alloys and interface energies are unchecked. So these values are this method's, and aren't known to be a real contact's.", "properties": {}}, "notes": ["with one cell, the barrier is that of the arrangement found, and another search could give a different one", "every interface is clean and at 0 K; the search lets the outer 3 to 4 Å of each crystal mix, which for a reactive metal can take up most or all of the contact, as that may be only 11 Å thick", "the search is short and can miss the lowest arrangement, and the barriers have no image lowering or band bending", "the k-mesh is shifted to leave out the zone's centre, so states at a band's very edge aren't sampled; a negative barrier means that the Fermi level lies in the band, and its size is rough", "VASP supplied the band edges' small steps from the k-mesh to the true extrema, and the spin–orbit shift", "the comparison with measurements above has no II–VI crystal; in a separate one, electron barriers on ZnS, ZnTe and CdTe were nearly 0.4 eV too low"], "electron_barrier_eV": 0.78, "hole_barrier_eV": 1.17, "hse06_band_gap_eV": 1.96, "interface_energy_J_per_m2": 0.81, "interface_energy_with_no_reservoir_J_per_m2": 1.01, "values_are": "means over the cells", "cells_without_a_result": 0, "barrier_standard_error_eV": 0.43, "barrier_standard_error_is": "from the difference between a cell's two interfaces", "chemical_potentials_against_the_elements_eV": {"Zn": -0.57, "Te": -0.57, "Hf": -0.25, "Mo": -0.13}, "cells": [{"contact_face": "(110)", "contact_strains_percent": [-0.8, -0.8], "area_angstrom2": 79.3, "formula": "Hf25Mo43Te34Zn32", "electron_barrier_eV": 0.78, "hole_barrier_eV": 1.17, "interface_energy_J_per_m2": 0.81, "rough_electron_barriers_at_the_semiconductors_upper_and_lower_faces_from_the_field_in_its_middle_eV": [0.36, 1.21], "depth_of_the_deepest_atom_whose_bonding_differs_from_the_bulks_angstrom": 4.4, "k_mesh": [4, 4, 1], "largest_force_eV_per_angstrom": 0.038, "relaxation_settled": true, "thickest_mixed_layer_angstrom": 1.3, "contact_atoms": 68, "contact_atoms_over_3.6_angstrom_from_the_semiconductors": 42, "structure_from_the_learned_potential": {"lattice_angstrom": [[4.324, 6.115, 0.0], [-8.647, 6.115, 0.0], [-1.671, 1.549, 38.566]], "species": ["Mo", "Mo", "Hf", "Mo", "Hf", "Mo", "Hf", "Hf", "Mo", "Mo", "Mo", "Mo", "Zn", "Hf", "Hf", "Hf", "Hf", "Mo", "Mo", "Mo", "Zn", "Zn", "Te", "Te", "Te", "Te", "Te", "Zn", "Te", "Te", "Te", "Zn", "Zn", "Zn", "Te", "Te", "Te", "Zn", "Zn", "Zn", "Te", "Te", "Te", "Zn", "Zn", "Zn", "Te", "Te", "Te", "Zn", "Zn", "Zn", "Te", "Te", "Te", "Zn", "Zn", "Zn", "Te", "Te", "Te", "Zn", "Zn", "Zn", "Te", "Te", "Te", "Zn", "Zn", "Zn", "Zn", "Te", "Zn", "Zn", "Te", "Te", "Zn", "Te", "Te", "Te", "Hf", "Zn", "Te", "Te", "Zn", "Zn", "Mo", "Mo", "Mo", "Mo", "Hf", "Hf", "Hf", "Hf", "Mo", "Mo", "Mo", "Mo", "Hf", "Hf", "Hf", "Mo", "Hf", "Mo", "Mo", "Mo", "Mo", "Mo", "Mo", "Mo", "Mo", "Mo", "Mo", "Mo", "Hf", "Hf", "Hf", "Hf", "Mo", "Mo", "Mo", "Mo", "Mo", "Mo", "Mo", "Mo", "Hf", "Hf", "Hf", "Hf", "Mo", "Mo", "Mo", "Mo"], "cartesian_positions_angstrom": [[-2.207, 3.073, -15.228], [-6.525, 6.178, -15.226], [-0.576, 7.676, -15.224], [-4.37, 4.622, -15.206], [-3.822, 7.696, -15.218], [-0.042, 1.571, -15.194], [-4.92, 10.732, -15.206], [0.515, 4.637, -15.195], [-6.512, 8.495, -13.887], [2.092, 6.891, -13.878], [-2.177, 5.351, -13.864], [-2.219, 10.017, -13.844], [-2.191, 7.679, -12.636], [-4.837, 6.133, -12.648], [-3.878, 3.096, -12.643], [-8.26, 6.08, -12.64], [-0.54, 3.169, -12.631], [-4.385, 9.241, -12.55], [0.008, 6.133, -12.47], [2.107, 4.63, -12.35], [-2.342, 5.353, -11.32], [-2.082, 10.002, -11.26], [-6.59, 7.875, -11.195], [2.18, 7.424, -11.132], [-0.05, 4.692, -9.912], [-4.276, 10.814, -9.907], [-4.345, 4.682, -9.823], [2.181, 3.47, -9.138], [-2.141, 7.822, -7.743], [-2.195, 1.668, -7.629], [-6.465, 7.609, -7.473], [-4.142, 6.234, -7.442], [-0.039, 6.326, -7.412], [-0.13, 0.17, -7.398], [-4.324, 4.586, -5.405], [-4.324, 10.701, -5.405], [0.0, 4.586, -5.405], [-2.162, 9.172, -5.405], [-6.486, 9.172, -5.405], [-2.162, 3.057, -5.405], [-2.162, 7.643, -3.243], [-6.486, 7.643, -3.243], [-2.162, 1.529, -3.243], [-4.324, 6.115, -3.243], [-8.647, 6.115, -3.243], [0.0, 6.115, -3.243], [-4.324, 4.586, -1.081], [-4.324, 10.701, -1.081], [0.0, 4.586, -1.081], [-2.162, 9.172, -1.081], [-6.486, 9.172, -1.081], [-2.162, 3.057, -1.081], [-2.162, 7.643, 1.081], [-6.486, 7.643, 1.081], [-2.162, 1.529, 1.081], [-4.324, 6.115, 1.081], [-8.647, 6.115, 1.081], [0.0, 6.115, 1.081], [-4.324, 4.586, 3.243], [-4.324, 10.701, 3.243], [0.0, 4.586, 3.243], [-2.162, 9.172, 3.243], [-6.486, 9.172, 3.243], [-2.162, 3.057, 3.243], [-2.162, 7.643, 5.405], [-6.486, 7.643, 5.405], [-2.162, 1.529, 5.405], [-4.324, 6.115, 5.405], [-8.647, 6.115, 5.405], [0.0, 6.115, 5.405], [-2.087, 3.068, 7.451], [-4.271, 10.689, 7.503], [-2.09, 9.155, 7.523], [2.112, 3.098, 7.569], [-0.025, 4.671, 7.646], [-4.268, 4.636, 7.71], [-8.301, 6.58, 9.16], [-1.766, 7.566, 9.718], [-6.086, 7.76, 9.898], [-1.876, 1.691, 9.898], [-2.198, 4.642, 10.033], [-5.043, 4.865, 10.356], [0.504, 4.393, 11.197], [-4.068, 11.045, 11.263], [0.212, 8.462, 11.343], [-3.695, 7.029, 11.386], [-1.675, 3.088, 12.51], [0.483, 1.558, 12.523], [-3.811, 4.656, 12.58], [-6.051, 6.146, 12.599], [-2.226, 9.26, 12.719], [-5.579, 9.122, 12.72], [2.085, 6.251, 12.728], [-1.211, 6.19, 12.767], [0.455, 8.456, 13.934], [-3.873, 6.973, 13.959], [0.452, 3.876, 13.951], [-3.875, 11.558, 13.981], [-1.155, 1.617, 15.276], [-5.49, 4.663, 15.304], [-6.593, 7.698, 15.305], [-3.877, 9.237, 15.294], [-2.236, 4.64, 15.318], [2.613, 4.653, 15.294], [0.457, 6.188, 15.298], [-1.711, 7.716, 15.306], [0.448, 8.468, 16.666], [-3.88, 11.521, 16.648], [0.459, 3.898, 16.647], [-3.866, 6.946, 16.672], [-1.706, 3.12, 17.977], [-6.035, 6.177, 17.977], [-3.87, 4.644, 17.985], [0.45, 1.593, 17.977], [-5.498, 9.234, 17.999], [-1.169, 6.177, 18.008], [2.078, 6.188, 17.996], [-2.251, 9.241, 18.002], [-3.875, 6.94, 19.334], [0.451, 3.886, 19.326], [0.45, 8.47, 19.333], [-3.874, 11.53, 19.323], [-1.713, 7.704, 20.683], [2.618, 4.648, 20.678], [-3.873, 9.234, 20.682], [0.453, 6.174, 20.68], [-1.175, 1.589, 20.656], [-5.502, 4.645, 20.652], [-2.245, 4.653, 20.659], [-6.571, 7.714, 20.655], [-3.868, 11.535, 21.995], [0.446, 8.477, 22.003], [-3.884, 6.932, 21.998], [0.452, 3.875, 22.001]]}, "structure_relaxed_in_r2scan": {"lattice_angstrom": [[4.324, 6.115, 0.0], [-8.647, 6.115, 0.0], [-1.671, 1.564, 38.634]], "species": ["Mo", "Mo", "Hf", "Mo", "Hf", "Mo", "Hf", "Hf", "Mo", "Mo", "Mo", "Mo", "Zn", "Hf", "Hf", "Hf", "Hf", "Mo", "Mo", "Mo", "Zn", "Zn", "Te", "Te", "Te", "Te", "Te", "Zn", "Te", "Te", "Te", "Zn", "Zn", "Zn", "Te", "Te", "Te", "Zn", "Zn", "Zn", "Te", "Te", "Te", "Zn", "Zn", "Zn", "Te", "Te", "Te", "Zn", "Zn", "Zn", "Te", "Te", "Te", "Zn", "Zn", "Zn", "Te", "Te", "Te", "Zn", "Zn", "Zn", "Te", "Te", "Te", "Zn", "Zn", "Zn", "Zn", "Te", "Zn", "Zn", "Te", "Te", "Zn", "Te", "Te", "Te", "Hf", "Zn", "Te", "Te", "Zn", "Zn", "Mo", "Mo", "Mo", "Mo", "Hf", "Hf", "Hf", "Hf", "Mo", "Mo", "Mo", "Mo", "Hf", "Hf", "Hf", "Mo", "Hf", "Mo", "Mo", "Mo", "Mo", "Mo", "Mo", "Mo", "Mo", "Mo", "Mo", "Mo", "Hf", "Hf", "Hf", "Hf", "Mo", "Mo", "Mo", "Mo", "Mo", "Mo", "Mo", "Mo", "Hf", "Hf", "Hf", "Hf", "Mo", "Mo", "Mo", "Mo"], "cartesian_positions_angstrom": [[-2.187, 3.097, -15.253], [-6.521, 6.161, -15.253], [-0.565, 7.687, -15.259], [-4.352, 4.63, -15.242], [-3.818, 7.69, -15.256], [-0.03, 1.575, -15.223], [-4.912, 10.716, -15.213], [0.527, 4.662, -15.208], [-6.486, 8.51, -13.928], [2.092, 6.873, -13.916], [-2.156, 5.371, -13.884], [-2.21, 10.01, -13.876], [-2.179, 7.689, -12.629], [-4.851, 6.131, -12.692], [-3.841, 3.09, -12.689], [-8.276, 6.085, -12.666], [-0.473, 3.173, -12.659], [-4.408, 9.257, -12.628], [0.023, 6.122, -12.574], [2.152, 4.65, -12.131], [-2.335, 5.331, -11.338], [-2.075, 9.995, -11.29], [-6.619, 7.874, -11.228], [2.241, 7.443, -11.163], [-0.04, 4.738, -9.936], [-4.296, 10.776, -9.904], [-4.349, 4.689, -9.837], [2.148, 3.447, -9.168], [-2.148, 7.817, -7.695], [-2.189, 1.68, -7.622], [-6.479, 7.607, -7.457], [-4.156, 6.223, -7.481], [-0.027, 6.34, -7.422], [-0.139, 0.142, -7.453], [-4.324, 4.586, -5.405], [-4.324, 10.701, -5.405], [0.0, 4.586, -5.405], [-2.162, 9.172, -5.405], [-6.486, 9.172, -5.405], [-2.162, 3.057, -5.405], [-2.162, 7.643, -3.243], [-6.486, 7.643, -3.243], [-2.162, 1.529, -3.243], [-4.324, 6.115, -3.243], [-8.647, 6.115, -3.243], [0.0, 6.115, -3.243], [-4.324, 4.586, -1.081], [-4.324, 10.701, -1.081], [0.0, 4.586, -1.081], [-2.162, 9.172, -1.081], [-6.486, 9.172, -1.081], [-2.162, 3.057, -1.081], [-2.162, 7.643, 1.081], [-6.486, 7.643, 1.081], [-2.162, 1.529, 1.081], [-4.324, 6.115, 1.081], [-8.647, 6.115, 1.081], [0.0, 6.115, 1.081], [-4.324, 4.586, 3.243], [-4.324, 10.701, 3.243], [0.0, 4.586, 3.243], [-2.162, 9.172, 3.243], [-6.486, 9.172, 3.243], [-2.162, 3.057, 3.243], [-2.162, 7.643, 5.405], [-6.486, 7.643, 5.405], [-2.162, 1.529, 5.405], [-4.324, 6.115, 5.405], [-8.647, 6.115, 5.405], [0.0, 6.115, 5.405], [-2.124, 3.1, 7.468], [-4.282, 10.626, 7.443], [-2.056, 9.152, 7.551], [2.07, 3.103, 7.584], [-0.031, 4.686, 7.614], [-4.288, 4.672, 7.729], [-8.326, 6.49, 9.13], [-1.77, 7.562, 9.726], [-6.193, 7.759, 9.941], [-1.85, 1.673, 9.922], [-2.21, 4.63, 10.097], [-5.084, 4.786, 10.421], [0.505, 4.489, 11.175], [-4.115, 10.976, 11.244], [0.214, 8.489, 11.322], [-3.733, 7.029, 11.356], [-1.634, 3.079, 12.52], [0.495, 1.573, 12.393], [-3.768, 4.676, 12.592], [-6.073, 6.194, 12.583], [-2.213, 9.266, 12.715], [-5.575, 9.144, 12.772], [2.116, 6.252, 12.757], [-1.198, 6.233, 12.752], [0.476, 8.482, 13.944], [-3.871, 6.965, 13.952], [0.457, 3.888, 13.941], [-3.841, 11.578, 13.958], [-1.149, 1.64, 15.27], [-5.47, 4.688, 15.281], [-6.59, 7.705, 15.285], [-3.865, 9.257, 15.305], [-2.227, 4.655, 15.303], [2.633, 4.666, 15.312], [0.463, 6.201, 15.303], [-1.706, 7.74, 15.313], [0.464, 8.483, 16.673], [-3.874, 11.555, 16.67], [0.468, 3.907, 16.666], [-3.858, 6.961, 16.679], [-1.702, 3.142, 18.001], [-6.026, 6.194, 18.001], [-3.86, 4.667, 18.007], [0.455, 1.617, 18.004], [-5.491, 9.247, 17.999], [-1.16, 6.192, 18.01], [2.085, 6.208, 18.003], [-2.235, 9.262, 18.004], [-3.863, 6.968, 19.353], [0.459, 3.906, 19.357], [0.46, 8.489, 19.36], [-3.86, 11.548, 19.35], [-1.702, 7.729, 20.703], [2.624, 4.666, 20.704], [-3.863, 9.254, 20.692], [0.462, 6.201, 20.7], [-1.165, 1.605, 20.7], [-5.485, 4.673, 20.697], [-2.238, 4.676, 20.702], [-6.564, 7.721, 20.697], [-3.87, 11.547, 22.037], [0.462, 8.488, 22.036], [-3.857, 6.96, 22.04], [0.46, 3.905, 22.03]]}}], "notes_on_the_results": {"notes": ["the search could add or remove atoms at the chemical potentials given, as if from a reservoir, and the interface energy includes what that gained; had the two crystals been their only source, with pure elements left over, the same cells would give 1.01 J/m², or less if those elements reacted in turn", "the calculated gap is 0.2 to 0.4 eV narrower than the measured one"]}, "run_times": ["structure search with the learned potential PET-MAD (134 atoms): 663 s on 16 vCPUs (Intel Xeon).", "r²SCAN relaxation in our DFT code (134 atoms): 419 s on 16 vCPUs (AMD EPYC).", "r²SCAN single point in our DFT code (134 atoms): 482 s on 60 vCPUs (AMD EPYC)."]}